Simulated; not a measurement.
{"formula": "HgCdAsBr", "space_group": "Pmma", "property": "Raman spectrum", "method": {"name": "harmonic modes at Γ, from force constants by displacements in r²SCAN+rVV10, and Born charges and Raman tensors by perturbation theory in r²SCAN, with Placzek's formula for a powder's areas at 532 nm and 300 K, off resonance", "program": "The DFT code, with our own scripts for the modes, their symmetries and their areas", "known_error": "In our tests on 40 insulators, half of 110 measured Raman lines were met within 1.4%, and nine in ten within 7%; the line of largest area was the one that is measured strongest in 8 of 10 crystals (whose spectra we took from memory), and no efficiency was set against a measured one."}, "notes": ["Strongest means of largest area. Widths aren't calculated, and a narrow line may stand taller.", "Only a few kinds of bond are examined in naming a mode's motion, so it may also stretch others.", "Wavevectors q are in the reciprocal axes of the conventional cell.", "The values leave out spin–orbit coupling.", "The remaining notes are on the crystal's structure and ground state.", "The gap in r²SCAN+rVV10 is typically 20 to 30% too narrow, by our tests."], "caution": "Some of these results are doubtful; see the notes after them.", "structure": {"cell": {"a": 10.923, "b": 4.72, "c": 9.442}, "sites": [["Hg", "2a", 0, 0, 0], ["Hg", "2e", 0.25, 0, 0.2679], ["Cd", "4j", 0.0747, 0.5, 0.7146], ["As", "4i", 0.0215, 0, 0.2652], ["Br", "2f", 0.25, 0.5, 0.5108], ["Br", "2f", 0.25, 0.5, 0.9325]], "relaxed_in": "r²SCAN+rVV10", "starting_structure": "a calculated one from the Materials Project"}, "values": {"lines_allowed_by_symmetry": 21, "strongest_line_cm-1": 176, "strongest_line_percent_of_area": 33, "strongest_line_efficiency_1e-9_per_cm_per_sr": 1400, "total_efficiency_1e-9_per_cm_per_sr": 4200, "lines": [{"frequency_cm-1": 24, "symmetry": "B2g", "area_percent_of_strongest": null, "kinetic_energy_and_motion": "Cd 44%, Hg 22%, Br 17%"}, {"frequency_cm-1": 25, "symmetry": "B3g", "area_percent_of_strongest": null, "kinetic_energy_and_motion": "Cd 38%, Hg 30%, As 23%"}, {"frequency_cm-1": 26, "symmetry": "B1g", "area_percent_of_strongest": null, "kinetic_energy_and_motion": "Cd 64%, As 36%"}, {"frequency_cm-1": 40, "symmetry": "B2g", "area_percent_of_strongest": null, "kinetic_energy_and_motion": "Cd 70%, Br 24%"}, {"frequency_cm-1": 44, "symmetry": "Ag", "area_percent_of_strongest": null, "kinetic_energy_and_motion": "Cd 58%, Br 40%"}, {"frequency_cm-1": 50, "symmetry": "B3g", "area_percent_of_strongest": null, "kinetic_energy_and_motion": "Br 83%"}, {"frequency_cm-1": 50, "symmetry": "Ag", "area_percent_of_strongest": null, "kinetic_energy_and_motion": "Hg 98%"}, {"frequency_cm-1": 57, "symmetry": "B3g", "area_percent_of_strongest": 2, "kinetic_energy_and_motion": "Br 49%, Hg 30%"}, {"frequency_cm-1": 62, "symmetry": "B3g", "area_percent_of_strongest": 59, "kinetic_energy_and_motion": "Br 58%, Hg 38%"}, {"frequency_cm-1": 84, "symmetry": "Ag", "area_percent_of_strongest": 88, "kinetic_energy_and_motion": "Cd 60%, Br 36%"}, {"frequency_cm-1": 87, "symmetry": "B2g", "area_percent_of_strongest": "<1", "kinetic_energy_and_motion": "Hg 39%, Br 30%, Cd 17%"}, {"frequency_cm-1": 107, "symmetry": "B2g", "area_percent_of_strongest": 4, "kinetic_energy_and_motion": "Br 75%, Cd 23%"}, {"frequency_cm-1": 120, "symmetry": "Ag", "area_percent_of_strongest": 14, "kinetic_energy_and_motion": "Br 60%, Cd 39%"}, {"frequency_cm-1": 145, "symmetry": "B2g", "area_percent_of_strongest": "<1", "kinetic_energy_and_motion": "Br 50%, Cd 46%"}, {"frequency_cm-1": 150, "symmetry": "Ag", "area_percent_of_strongest": 5, "kinetic_energy_and_motion": "Br 61%, Cd 39%"}, {"frequency_cm-1": 172, "symmetry": "B2g", "area_percent_of_strongest": "<1", "kinetic_energy_and_motion": "As 96%; stretches Hg–As"}, {"frequency_cm-1": 176, "symmetry": "Ag", "area_percent_of_strongest": 100, "kinetic_energy_and_motion": "As 99%; stretches Hg–As"}, {"frequency_cm-1": 207, "symmetry": "Ag", "area_percent_of_strongest": 26, "kinetic_energy_and_motion": "As 96%; stretches Hg–As"}, {"frequency_cm-1": 231, "symmetry": "B1g", "area_percent_of_strongest": "<1", "kinetic_energy_and_motion": "As 64%, Cd 36%; stretches Cd–As"}, {"frequency_cm-1": 238, "symmetry": "B3g", "area_percent_of_strongest": "<1", "kinetic_energy_and_motion": "As 66%, Cd 33%; stretches Cd–As"}, {"frequency_cm-1": 243, "symmetry": "B2g", "area_percent_of_strongest": 1, "kinetic_energy_and_motion": "As 66%, Hg 33%; stretches Hg–As"}], "optical_modes_by_where_symmetry_allows_them": {"Raman": "7Ag + 2B1g + 7B2g + 5B3g", "infrared": "8B1u + 5B2u + 8B3u", "neither Raman nor infrared": "3Au"}, "mean_electronic_permittivity": 6.27}, "ground_state": {"method": "r²SCAN+rVV10", "program": "dft", "energy_above_hull_meV_per_atom": 27, "magnetic_order": "none"}, "notes_on_the_results": {"notes": ["Its lines under 50 cm⁻¹ aren't counted among the strongest, in the shares or in the efficiencies. They lie close to the laser's own line, and their areas go nearly as the inverse square of an unsure frequency. As calculated, and in percent of the strongest line above 50 cm⁻¹, those areas are 11 at 24, 7 at 25, 4 at 26, 26 at 40, 30 at 44, 13 at 50 and 43 at 50 cm⁻¹.", "The line at 84 cm⁻¹ is 88% as strong as the strongest, so a small error could make them change places.", "In the vibration at 176 cm⁻¹, with the largest move of an atom taken as 0.1 Å, the first-order changes of length include +0.01 to +0.10 Å for Hg–As (2.50 to 2.51 Å long).", "For the three strongest lines above 50 cm⁻¹, the sites with at least 15% of the kinetic energy are: As (99%) in the Ag line at 176 cm⁻¹; Cd (60%) and Br1 (27%) in the Ag line at 84 cm⁻¹; Br1 (58%) and Hg2 (38%) in the B3g line at 62 cm⁻¹. An element's sites are numbered in the structure's order.", "With a least direct gap of only 1.55 eV in r²SCAN+rVV10, the Raman strengths are rough, and in our test a gap of 1.2 eV gave ZnO the wrong strongest line. They grow fast as a gap narrows, so any error in the gap shows in them, and a laser of 2.33 eV that is near the real gap, or above it, gives other strengths, by resonance.", "Its harmonic spectrum, by frozen waves, leaves it unsettled whether any mode is imaginary. The lowest came out at 4i cm⁻¹ at q = (0, 1/2, 1/2)."]}, "run_times": {"this_property": ["r²SCAN+rVV10 finite-difference Γ-point phonons with their ground state (16 atoms, 36 k-points): 98 s on 16 vCPUs (AMD EPYC).", "r²SCAN DFPT permittivity and Born charges with their ground state (16 atoms, 36 k-points, 200-point k-mesh for the density and further k-points of its own for the field's response): 2.8 min on 16 vCPUs (AMD EPYC).", "r²SCAN DFPT Raman tensors and χ⁽²⁾ with their ground state (16 atoms, 45 k-points, 588-point k-mesh for the density and further k-points of its own for the field's response): 34 min on 16 vCPUs (Intel Xeon).", "Together these used 10 vCPU-hours."]}}